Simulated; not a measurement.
{"formula": "RbInAl2Br8", "space_group": "R-3", "property": "effective masses", "method": {"name": "r²SCAN+rVV10 without spin–orbit coupling or phonons, as the bare bands' conductivity masses, averaged over each edge's carriers at 300 K", "program": "The DFT code and BoltzTraP2 26.3.1", "known_error": "We have no test on bands as narrow as its holes', whose masses depend strongly on the functional, and whose real carriers often hop as small polarons, while in our tests the electrons' masses of 12 semiconductors were 8% off HSE06's."}, "notes": ["A carrier's mass is the harmonic mean over directions.", "The distance to the next band is the least at one k-point, among the states within 0.1 eV of the edge.", "Spin–orbit coupling on its heavy atoms can change the masses markedly.", "Coordinates of k are in the reciprocal axes of the conventional cell.", "The remaining notes are on the crystal's structure and ground state.", "The gap of a halide in r²SCAN+rVV10 is typically 25 to 35% too narrow, by our tests."], "structure": {"cell": {"a": 7.01, "c": 28.672}, "sites": [["Rb", "3a", 0, 0, 0], ["In", "3b", 0, 0, 0.5], ["Al", "6c", 0, 0, 0.2579], ["Br", "6c", 0, 0, 0.338], ["Br", "18f", -0.0038, 0.3917, 0.4359]], "relaxed_in": "r²SCAN+rVV10", "starting_structure": "a calculated one from the Alexandria database"}, "values": {"electron_mass_mₑ": 0.52, "electron_masses_by_direction_mₑ": {"in the ab plane": 0.46, "along c": 0.7}, "electron_density_of_states_mass_mₑ": 0.51, "effective_density_of_conduction_states_at_300_K_per_cm3": 9.1e+18, "conduction_bottom_at": "zone-boundary point k = (0, 0, 1.5)", "distance_to_the_next_conduction_band_eV": 0.64, "hole_mass_mₑ": 3.9, "hole_masses_by_direction_mₑ": {"in the ab plane": 2.7, "along c": 26}, "hole_density_of_states_mass_mₑ": 10, "effective_density_of_valence_states_at_300_K_per_cm3": 8e+20, "valence_top_at": "near k = (0.14, 0.14, 0.25)", "distance_to_the_next_valence_band_eV": 0.76}, "ground_state": {"method": "r²SCAN+rVV10", "program": "dft", "energy_above_hull_meV_per_atom": 8, "magnetic_order": "none"}, "run_times": {"this_property": ["r²SCAN+rVV10 single point with band energies, 5 runs (12 atoms, 25 k-points): from 9 s (bands at 35 k-points) to 23 s (bands at 259 k-points) on 16 vCPUs (Intel Xeon), summing to 81 s.", "r²SCAN+rVV10 single point with band energies (12 atoms, 25 k-points, bands at 1 k-point): 7 s on 4 vCPUs (Intel Xeon).", "BoltzTraP2, band interpolation and Boltzmann transport (12 atoms, 2 bands, 478 irreducible k-points): 4 s on 4 vCPUs (AMD EPYC).", "Together these used 22 vCPU-minutes."]}}